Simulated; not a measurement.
{"material": "amorphous Ti₈₃Zr₁₇ oxide", "nominal_atomic_percent": {"O": 66.67, "Ti": 27.67, "Zr": 5.67}, "how_its_cells_were_made": "The learned potential PET-MAD-S 1.6 cooled 6 melts of about 101 atoms (starting temperature 3000 to 3400 K) at 65 to 74 K/ps, with its pressure corrected to DFT's, to 45% of their starting temperature, and then to 300 K in a few ps. VASP, in r²SCAN+rVV10 without spin, then relaxed each glass's atoms and volume at 0 K. Springs kept the hot anions from pairing. So fast a quench leaves more disorder than a real glass has, and the composition may really crystallise or unmix.", "cell": "Number 2 of 6. One cell's values scatter about the glass's.", "atoms_in_the_cell": {"O": 68, "Ti": 28, "Zr": 6}, "structure": {"method": "A learned potential's quench, last relaxed in r²SCAN+rVV10 by our DFT code.", "cubic_cell_side_angstrom": 10.38, "positions_angstrom": {"O": [[8.22, 2.3, 1.63], [2.66, 6.18, 2.63], [4.06, 0.66, 1.94], [6.95, 0.01, 8.44], [5.17, 5.62, 3.66], [5.99, 7.73, 8.31], [2.68, 3.16, 2.97], [6.32, 2.59, 7.75], [4.01, 1.68, 4.67], [4.86, 9.94, 6.61], [9.41, 0.49, 6.41], [5.71, 6.71, 0.11], [7.61, 4.35, 0.23], [8.73, 0.25, 3.74], [0.92, 7.86, 10.04], [3.24, 2.97, 7.06], [2.51, 7.31, 4.97], [1.45, 8.37, 7.48], [10.21, 4.01, 9.3], [2.02, 4.3, 0.74], [7.06, 9.97, 1.09], [9.51, 8.06, 6.62], [3.23, 2.56, 10.0], [2.19, 4.49, 8.74], [4.96, 7.91, 4.69], [3.57, 8.53, 8.62], [6.1, 2.69, 3.05], [7.88, 5.47, 3.27], [5.02, 4.82, 8.69], [1.37, 0.41, 2.16], [9.7, 6.35, 8.81], [2.33, 0.06, 10.21], [4.02, 0.68, 8.48], [0.71, 3.47, 6.31], [6.19, 7.75, 2.55], [5.48, 3.54, 5.68], [3.75, 8.37, 2.01], [3.58, 6.22, 7.16], [0.23, 2.27, 0.65], [0.22, 5.83, 3.78], [4.82, 4.36, 1.32], [0.76, 8.2, 2.13], [6.04, 6.01, 6.0], [0.97, 1.41, 4.44], [8.39, 8.5, 9.33], [5.7, 2.08, 0.19], [0.11, 5.55, 1.34], [8.51, 2.76, 4.39], [0.23, 9.91, 9.06], [5.0, 9.7, 10.36], [7.24, 8.59, 5.4], [6.76, 1.01, 5.72], [9.59, 10.25, 1.02], [3.29, 6.22, 10.25], [0.04, 3.49, 2.99], [3.14, 4.79, 5.11], [8.51, 1.59, 9.37], [8.47, 7.06, 1.04], [8.81, 5.2, 5.77], [6.01, 10.35, 3.46], [2.04, 0.36, 6.58], [7.68, 5.15, 8.06], [0.47, 8.76, 4.62], [0.78, 5.83, 6.82], [8.63, 7.77, 3.77], [8.86, 2.97, 7.23], [2.97, 9.69, 4.03], [1.09, 1.7, 8.29]], "Ti": [[8.17, 10.18, 10.15], [8.99, 3.02, 0.02], [7.87, 1.54, 7.44], [9.19, 4.55, 4.11], [5.73, 9.49, 5.1], [0.87, 9.57, 0.62], [1.36, 2.79, 9.64], [4.22, 6.34, 5.43], [6.47, 3.21, 1.26], [9.52, 4.78, 7.35], [2.65, 0.97, 3.5], [0.95, 7.49, 6.0], [6.16, 4.51, 7.2], [6.86, 6.96, 4.12], [4.37, 6.92, 8.78], [5.41, 9.51, 1.9], [9.65, 6.97, 2.36], [9.14, 9.19, 5.06], [2.26, 4.42, 6.76], [7.3, 1.52, 4.03], [1.48, 4.64, 2.55], [5.34, 9.52, 8.44], [3.81, 4.31, 10.07], [0.6, 1.53, 6.32], [4.09, 0.94, 0.12], [10.07, 8.25, 8.45], [2.17, 10.06, 8.25], [2.27, 8.13, 3.28]], "Zr": [[1.05, 5.84, 9.99], [4.59, 6.49, 1.82], [4.44, 3.62, 3.86], [4.69, 1.74, 6.65], [7.56, 6.55, 9.71], [10.07, 1.48, 2.64]]}}, "density": {"method": "The volume that VASP's r²SCAN+rVV10 gave after the learned potential's quench.", "known_error": "It was 4% from the measured density (root mean square) in 45 oxide glasses and dense films.", "g_per_cm3": 4.42}, "thermal_conductivity": {"method": "Calculated by the harmonic theory of Allen and Feldman, in r²SCAN+rVV10 without spin, by our plane-wave PAW DFT code. That relaxed the cell's atoms again at its volume, to 0.003 eV/Å, and found its force constants by perturbation theory, at 500 eV and Γ. They were interpolated to 4×4×4 wavevectors, with the long-ranged forces of the Born charges. A mode's diffusivity sums its couplings to the others by the heat flux, and we gave that sum's delta function a Gaussian's standard deviation of 1.2 meV, which is four spacings of the lower half of the modes. The modes have Bose–Einstein statistics, and the structure is frozen at every temperature. Anharmonicity, the long free paths of sound waves, any electrons' heat and a film's interfaces are left out.", "known_error": "It usually reads low, and it failed its check on films. For about 55 bulk oxide glasses at room temperature, it gave a median 0.8 of the measured value, and 0.65 to 1.1 for eight in ten. About a quarter of those were measured as diffusivities, which we multiplied by our own heat capacities. For 19 oxide and nitride films the median was 0.8 too, but that range was 0.5 to 1.6, and it predicted the changes between one laboratory's films no better than assuming none. In–Zn and In–Ga–Zn oxides read 0.45 to 0.75, and no oxide of Hf or Zr could be checked. Other temperatures are nearly unchecked, and the cold values can be much lower still, as Si₃N₄'s was at 100 K.", "cautions": ["Some of these results are doubtful; see the notes after them."], "at_300_k_w_per_m_k": 1.28, "along_x_y_and_z_at_300_k_w_per_m_k": [1.33, 1.32, 1.2], "by_temperature_w_per_m_k": {"100 K": 0.57, "150 K": 0.844, "200 K": 1.04, "250 K": 1.18, "300 K": 1.28, "400 K": 1.41, "500 K": 1.48, "600 K": 1.52}, "notes_on_the_results": {"cautions": ["In this cell, some interpolated modes away from Γ are imaginary, and are left out."]}}, "dielectric_response": {"method": "Perturbation theory in r²SCAN+rVV10 by our DFT code, on a shifted 2×2×2 mesh, with the ions' part from the harmonic modes at Γ. One soft mode can dominate that part in a cell.", "known_error": "These weren't themselves checked against measurements. In 356 oxide cells both constants were a median 2% above those of a method in VASP, whose static constant erred by about 25% against measured oxides. That one was 1.6 to 1.8 times too high for five of nine films with much La or Zr, and only 0.4 to 0.6 of the four highest measured constants, those of Nb₂O₅, SrTa₂O₆, LaLuO₃ and a bismuth borate.", "electronic_dielectric_constant": 5.82, "static_dielectric_constant": 38.4, "mean_born_charges_e": {"O": -2.7, "Ti": 5.37, "Zr": 5.6}}, "run_times": ["r²SCAN+rVV10 relaxation, perturbation theory with a field and Allen–Feldman sums in our DFT code (102 atoms): 515 s on 16 vCPUs (AMD EPYC)."]}